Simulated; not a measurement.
{"formula": "Rb3NpTi2O8", "space_group": "P-3m1", "property": "refractive index and optical absorption", "method": {"name": "r²SCAN by independent particles, moved to HSE06's gap, without excitons, local fields, phonons or spin–orbit coupling", "program": "dft", "known_error": "In our test on PbTe, whose gap spin–orbit coupling nearly closes, this method falsely made it a solar cell of 28% efficiency."}, "notes": ["Spin–orbit coupling, which is left out, splits a partly filled f shell, and may change the gap and this spectrum markedly.", "The onsets share the error of HSE06's gap. We have no test on such magnets, and in our tests on four magnetic dioxides of actinides HSE06 missed the measured gap by 0.3 eV on average.", "The remaining notes are on the crystal's structure and ground state.", "A partly filled 5f shell has several states in r²SCAN, and a calculation can end in one that is up to 0.1 eV per atom above the lowest, with another gap and another ranking of the magnetic orders.", "The ground state's moments on neptunium are the spins alone, without the orbital moments that spin–orbit coupling brings. The real moments on neptunium, and their order, may be quite different, or they may vanish.", "r²SCAN puts the filled 5f levels of neptunium too high and the empty ones too low, so the real gap may be much wider than r²SCAN's, as it was by 1.5 to 2 eV in our tests of three dioxides.", "The ground state's two gaps alone don't show whether spin–orbit coupling has inverted the bands.", "With spin–orbit coupling a gap in r²SCAN is usually too narrow, unless the bands are inverted, so it needn't be nearer the real one than the gap without.", "r²SCAN can choose the wrong magnetic order, or give one to a crystal that really has none."], "caution": "Some of these results are doubtful; see the notes after them.", "values": {"refractive_index_at_long_wavelengths": 1.83, "electronic_permittivity": 3.35, "refractive_index_at_589_nm": 1.87, "refractive_index_at_589_nm_by_polarisation": {"across c": 1.85, "along c": 1.91}, "birefringence_at_long_wavelengths": 0.058, "birefringence_at_589_nm": 0.057, "abbe_number": 28, "onset_of_direct_absorption_at_1_per_μm_eV": 3.57, "onset_above_band_gap_eV": 0.77, "onset_of_direct_absorption_at_10_per_μm_eV": 4.8, "direct_absorption_at_589_nm_per_μm": 0, "efficiency_of_an_ideal_solar_cell_0.5_μm_thick_by_direct_absorption_percent": 1.6}, "structure": {"cell": {"a": 6.045, "c": 7.967}, "sites": [["Rb", "1a", 0, 0, 0], ["Rb", "2d", "1/3", "2/3", 0.2856], ["Np", "1b", 0, 0, 0.5], ["Ti", "2d", "1/3", "2/3", 0.7374], ["O", "2d", "1/3", "2/3", 0.95], ["O", "6i", 0.1654, 0.8346, 0.658]], "relaxed_in": "r²SCAN", "starting_structure": "a calculated one from the Alexandria database"}, "ground_state": {"method": "r²SCAN", "program": "dft", "energy_above_hull_meV_per_atom": 66, "magnetic_order": "ferromagnetic", "kind_of_order_is_decided_in_this_method": false}, "notes_on_the_results": {"notes": ["Spin–orbit coupling takes much of r²SCAN's gap, so this spectrum, which lacks it, may be far from the real one.", "Every transition is moved up by 1.94 eV, which makes the least direct gap 2.80 eV, as in HSE06. That is also its band gap.", "The transition across r²SCAN's least direct gap, at A, is forbidden or nearly so: its Kane energy 2|p|²/m is under 0.01 eV. The first transition at that point whose mean Kane energy is 1 eV or more lies 2.05 eV higher.", "Direct absorption that is under 1 per μm, but can still matter in a thick piece, begins at the least direct gap of 2.80 eV.", "Some polarisation reaches 1 per μm at 3.52 eV, but from 3.74 to 4.47 eV none does, and only at 4.65 eV do they all. By axis, it is first reached at 3.52 eV across c and 4.65 eV along c. In between, the strongest absorption falls back to 0.01 per μm, at 3.86 eV.", "Up to 10 eV, the mean ε₂, smoothed by 0.1 eV, has peaks of 2.0 at 5.2 eV, 3.8 at 8.0 eV, 5.1 at 8.7 eV and 4.8 at 9.3 eV.", "Sunlight (AM1.5G) offers 3.1 mA/cm² above the band gap of 2.80 eV, of which a film 500 nm thick on a mirror, with no reflection at its front, absorbs 0.7. With only the radiative loss of a perfect absorber with that gap, a film's efficiency would be 1.6%. That is as uncertain as the absorption near the edge.", "The shift exceeds the gap that it corrects, so the strength of the absorption near the edge is uncertain. Where that absorption is strong, the index is uncertain too, even at long wavelengths. In a magnet one shift for all transitions is crude, and those within an ion's own shell, which colour many such crystals, are missing. With Np, spin–orbit coupling could lower the edge by anything from almost nothing to about 1.2 eV, and no value from this spectrum is corrected for that. If p, d or f levels of Np form a band edge, spin–orbit coupling mixes them, which can brighten a weak or forbidden transition, though not one that parity forbids, and can shrink the spread between polarisations. r²SCAN misplaces the f levels of Np, so the transitions from or to them are unreliable.", "A weaker band lies below the main absorption, and the onset at 1 per μm may be either's.", "The remaining notes are on the crystal's structure and ground state.", "The magnetic order is undecided, since the lowest states are too close to rank with confidence."]}, "run_times": {"this_property": ["HSE06 single point with band energies, 2 runs (14 atoms, 36 k-points, bands at 3 k-points, spin-polarised): 1.8 to 4.2 min each on 16 vCPUs (Intel Xeon).", "PBEsol+U single point, 2 runs (14 atoms, 18 k-points, spin-polarised): 10 to 13 s each on 4 vCPUs (Intel Xeon).", "PBEsol+U search for the lowest filling of the orbitals (14 atoms, 18 k-points, spin-polarised, light settings): 2.2 min on 4 vCPUs (Intel Xeon).", "r²SCAN single point with independent-particle optics, 2 runs (14 atoms, 144 k-points, spin-polarised): 83 s (1 k-point for the optics, 42 empty bands) and 23 min (73 empty bands, k·p interpolation between the k-points) on 4 vCPUs (Intel Xeon).", "Together these used 3.4 vCPU-hours."]}}